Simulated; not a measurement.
{"fragment": "cyclo[BBB]", "formula": "B3", "face": "Rh(111)", "about": "Part of a survey of atoms and small clusters of C, B, Si and P, some with N or O, which a precursor or co-reactant might leave in the thermal atomic layer deposition of Rh on itself. The slab was cut from the crystal at rev-vdW-DF2's lattice (a = 3.811 Å), and is 6.6 Å thick, with its lowest 50% of atoms held. In rev-vdW-DF2's tests of this slab with Cl, CO and an adatom, a finer k-mesh than the energies' moved an energy of adsorption by up to 0.01 eV (0.6%), a wider cell (where the site was the same) by 0.04 eV (2.1%), and more held layers by 0.06 eV (3.0%), where the percentages are of those energies' mean size. The clean slab has no moment in rev-vdW-DF2, but r²SCAN+rVV10 has a magnetic state that is 3 meV an atom lower, which isn't used.", "method": "Plane-wave PAW DFT. rev-vdW-DF2 made the structures and vibrations, from starts that learned potentials proposed, and r²SCAN+rVV10, optB88-vdW and RPBE are single points on those structures. optB88-vdW is close kin to rev-vdW-DF2, so their agreement shows little, and RPBE has no dispersion, so it binds large fragments too weakly. A star marks what is adsorbed. Each fragment is alone in its cell on a clean face, where a film that grows is crowded and rough. Energies are electronic, with no zero-point energy unless they say so. The slab is Rh64, with its lowest 32 atoms held, in a cell of 1.01 nm² by 20 Å, with a dipole correction. Its k-mesh is 2×2 shifted for structures and 3×3 shifted for energies, which are extrapolated from a Gaussian smearing of 0.2 eV. Each energy had a search for lower electronic states. rev-vdW-DF2's also tested for a magnet, and the other methods have spin only where it found one. Free molecules and solids were relaxed in rev-vdW-DF2 too, in cells and meshes of their own, and each method has one cutoff for them and the slab. Atoms count as bonded within 1.22 times the sum of their covalent radii plus 0.1 Å, and hollows of different stacking aren't told apart. Wavenumbers are with the slab held still, so by the reduced mass the stretch of a bond to one of its atoms is too low, by up to about half where that atom is much the lighter.", "search": "The learned potential PET-MAD relaxed 112 starts, which were made by docking it at random sites. It then tried 64 changes to the lowest. Another learned potential relaxed 144 more starts. DFT relaxed 3 of the proposed structures.", "known_errors": ["Against 9 binding energies of H, O and small molecules on Ru, Rh and Ir, derived from measurements, the mean absolute error was 0.33 eV (29% of the mean size) in rev-vdW-DF2, 0.49 (43%) in r²SCAN+rVV10, 0.33 (29%) in optB88-vdW and 0.29 (25%) in RPBE. In rev-vdW-DF2, all of them were too strong. RPBE's error is mostly that of NH₃ and two alkanes, which it binds too weakly or not at all. In rev-vdW-DF2, 7 differences between them of over 0.2 eV (0.61 on average) were 25% off, and 100% had the right sign. So rev-vdW-DF2 missed our pass mark (0.2 eV and 25%, with differences under 50% off and 85% right in sign). Trends between faces are barely tested. No measured case had a halogen, a precursor or a large ligand, or was on Mo or a compound.", "No measured case had B, Si, P, a bare cluster or a C–C scission, and the error in an energy of formation grows with each atom.", "A random 75 early fragments were searched again, about three times as hard and from another seed. In rev-vdW-DF2 that found a state over 0.1 eV lower (3% of a mean formation energy) in 6 of them, by at most 0.8 eV. The larger ones among them had had about 50 to 65 starts on PET-MAD, where later ones have 112."], "first_starts_that_became_something_else_on_PET-MAD": {"BBB*": 64, "B2* + B*": 4}, "formation_energy_eV": {"reaction": "3 BH3(g) → cyclo[BBB]* + 4.5 H2(g)", "rev-vdW-DF2": -2.95, "r²SCAN+rVV10": -3.21, "optB88-vdW": -2.45, "RPBE": -2.15, "range": "1.06 eV, 39% of their mean size (0.76 eV without RPBE)", "signs": "agree"}, "formation_energy_per_atom_eV": {"rev-vdW-DF2": -0.98, "r²SCAN+rVV10": -1.07, "optB88-vdW": -0.82, "RPBE": -0.72}, "in_rev-vdW-DF2": {"bonded": "B to 3 Rh (×3)", "bonds_to_the_slab_Å": {"B1–Rh(s)": [2.01, 2.01, 2.63], "B2–Rh(s)": [2.02, 2.05, 2.29], "B3–Rh(s)": [2.02, 2.05, 2.29]}, "own_bonds_Å": {"B1–B2": 1.76, "B1–B3": 1.76, "B2–B3": 1.86}, "bader_charge_e": 0.36, "bader_charges_e": {"B1": 0.09, "B2": 0.14, "B3": 0.14}, "work_function_eV": {"clean": 5.43, "with_it": 5.39}, "d_band_centre_of_the_bonded_atoms_when_clean_eV": -1.77, "largest_move_of_a_slab_atom_Å": 0.2, "wavenumbers_cm-1": "190 271 449 468 519 522 584 684 693", "structure_Å": "B1 0.00 0.00 1.44; B2 0.83 -1.55 1.36; B3 1.76 0.06 1.36; Rh(s) -0.73 -1.26 0.06; Rh(s) -1.95 1.13 0.08; Rh(s) 0.72 1.26 0.06; Rh(s) 0.76 -3.50 0.17; Rh(s) 2.28 -1.32 -0.02; Rh(s) 3.41 1.09 0.17"}, "doubts": ["Some of these results are doubtful; see the notes after them."], "notes_on_the_results": {"doubts": ["In DFT 1 of its 3 starts didn't stay whole, and the lowest of those became BBB*, so this minimum may be a high and short-lived one, whose energy is no guide to how strongly the face binds it."]}, "run_times": ["a search for a fragment's poses with the learned potential PET-MAD (67 atoms): 386 s on 16 vCPUs (Intel Xeon).", "relaxations with a learned potential, and not DFT (67 atoms): 12 s on one shared H100.", "rev-vdW-DF2 relaxation of a slab, 4 runs (64 to 67 atoms): 27 to 108 s each on 16 vCPUs (AMD EPYC, Intel Xeon).", "rev-vdW-DF2 single point on a slab, with a search for lower electronic states, 3 runs (64 to 67 atoms): 15 to 267 s each on 16 vCPUs (AMD EPYC).", "r²SCAN+rVV10 single point on a slab, with a search for lower electronic states, 2 runs (64 to 67 atoms): 102 to 103 s each on 16 vCPUs (AMD EPYC).", "optB88-vdW single point on a slab, with a search for lower electronic states, 2 runs (64 to 67 atoms): 34 to 54 s each on 16 vCPUs (AMD EPYC).", "RPBE single point on a slab, with a search for lower electronic states, 2 runs (64 to 67 atoms): 28 to 83 s each on 16 vCPUs (AMD EPYC, Intel Xeon).", "rev-vdW-DF2 force constants of an adsorbate by finite differences in the DFT code (67 atoms): 293 s on 16 vCPUs (AMD EPYC)."]}